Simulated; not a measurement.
{"formula": "YCoGa4", "space_group": "Cmcm", "property": "plasma frequency and Fermi velocity", "method": {"name": "r²SCAN", "program": "The DFT code and BoltzTraP2 26.3.1", "known_error": "In our tests on 28 metals, its plasma frequencies missed the measured ones by 13% in the median and were mostly too high, most of all in the magnets Fe and FeSn, at 1.7 and 2.6 times the measured."}, "notes": ["BoltzTraP2 interpolated the bands from 491 irreducible k-points. The sums over the Fermi surface are at 300 K, without spin–orbit coupling. The plasma frequency is Drude's, unscreened. All electrons are taken to have one mean free path λ, which isn't calculated. Correlations that make electrons heavier are left out.", "The remaining notes are on the crystal's structure and ground state.", "r²SCAN puts the magnetic metals Cr, Fe and Co too low in energy beside many of their compounds, so one that has been made can seem unstable, most of all where that element is among its competing phases."], "values": {"plasma_frequency_eV": 4.47, "rms_fermi_velocity_1e5_m_per_s": 6.38, "resistivity_times_mean_free_path_1e-16_ohm_m2": 16.5, "lowest_plasma_frequency_eV": 2.95, "highest_plasma_frequency_eV": 5.56, "resistivity_times_mean_free_path_along_best_axis_1e-16_ohm_m2": 10.5, "resistivity_times_mean_free_path_along_worst_axis_1e-16_ohm_m2": 34.2}, "structure": {"cell": {"a": 4.059, "b": 15.399, "c": 6.42}, "sites": [["Y", "4c", 0, 0.381, 0.25], ["Co", "4c", 0, 0.7231, 0.25], ["Ga", "4a", 0, 0, 0], ["Ga", "4c", 0, 0.5738, 0.25], ["Ga", "8f", 0, 0.1886, 0.0513]], "relaxed_in": "r²SCAN", "starting_structure": "a calculated one from the Alexandria database"}, "ground_state": {"method": "r²SCAN", "program": "dft", "energy_above_hull_meV_per_atom": 18, "magnetic_order": "none"}, "notes_on_the_results": {"notes": ["The plasma frequency is 5.56 eV along a, 4.52 along c and 2.95 along b, with a root mean square of 4.47. On their own k-mesh, these sums have 0.31 states per eV and atom at the Fermi level.", "The resistivity times λ is 10.5 × 10⁻¹⁶ Ω m² along a, 17.5 along c and 34.2 along b, with a harmonic mean of 16.5."]}, "run_times": {"this_property": ["r²SCAN single point with band energies, 5 runs (12 atoms, 240 k-points): from 12 s (bands at 80 k-points) to 20 s (bands at 491 k-points) on 16 vCPUs (AMD EPYC), summing to 84 s.", "BoltzTraP2, band interpolation and Boltzmann transport, 3 runs (12 atoms, 6 bands): from 4 s (80 irreducible k-points) to 6 s (491 irreducible k-points) on 4 vCPUs (AMD EPYC), summing to 15 s.", "Together these used 23 vCPU-minutes."]}}